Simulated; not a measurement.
{"formula": "KTcH2Br8", "space_group": "P-1", "property": "refractive index and optical absorption", "method": {"name": "r²SCAN+rVV10 by independent particles, moved to HSE06's gap, without excitons, local fields, phonons or spin–orbit coupling", "program": "dft", "known_error": "We have no test on magnets, and in our tests on 54 other crystals with direct gaps over 1.2 eV, it missed the refractive index measured below the gap by 3% on average."}, "notes": ["The onsets share the error of HSE06's gap. In our one test on a magnet of a 4d or 5d metal HSE06's gap was about 2 eV wider than the measured one, and in 44 magnetic insulators of 3d metals it missed by 0.7 eV on average.", "The remaining notes are on the crystal's structure and ground state.", "Without a U, the gap in r²SCAN+rVV10 of a compound with moments on an open d shell can be several times too narrow.", "r²SCAN+rVV10 can choose the wrong magnetic order, or give one to a crystal that really has none."], "caution": "Some of these results are doubtful; see the notes after them.", "structure": {"cell": {"a": 6.318, "b": 7.588, "c": 7.934, "alpha": 70.36, "beta": 85.97, "gamma": 86.06}, "sites": [["K", "1a", 0, 0, 0], ["Tc", "1g", 0, 0.5, 0.5], ["H", "2i", 0.3158, 0.306, 0.1574], ["Br", "2i", 0.1306, 0.5578, 0.1786], ["Br", "2i", 0.1517, 0.1721, 0.5789], ["Br", "2i", 0.3398, 0.6097, 0.563], ["Br", "2i", 0.422, 0.1348, 0.1409]], "relaxed_in": "r²SCAN+rVV10", "starting_structure": "a calculated one from the Alexandria database"}, "values": {"refractive_index_at_long_wavelengths": 2.09, "electronic_permittivity": 4.35, "refractive_index_at_589_nm": 2.31, "refractive_index_at_589_nm_by_polarisation": {"at 29° from c": 2.04, "at 28° from b": 2.16, "at 31° from a": 2.69}, "birefringence_at_long_wavelengths": 0.36, "birefringence_at_589_nm": 0.651, "abbe_number": null, "onset_of_direct_absorption_at_1_per_μm_eV": 1.4, "onset_above_band_gap_eV": 0.02, "onset_of_direct_absorption_at_10_per_μm_eV": 2.54, "direct_absorption_at_589_nm_per_μm": 1.8, "efficiency_of_an_ideal_solar_cell_0.5_μm_thick_by_direct_absorption_percent": 28.1}, "ground_state": {"method": "r²SCAN+rVV10", "program": "dft", "energy_above_hull_meV_per_atom": 68, "magnetic_order": "antiferromagnetic"}, "notes_on_the_results": {"notes": ["Every transition is moved up by 0.85 eV, which makes the least direct gap 1.40 eV, as in HSE06. That is also its band gap, to within 0.02 eV.", "The transition across r²SCAN+rVV10's least direct gap is weak: its Kane energy 2|p|²/m is 0.01 eV, as a mean over polarisations. The first transition at that point whose mean Kane energy is 1 eV or more lies 1.25 eV higher.", "Some polarisation reaches 1 per μm at 1.40 eV, and at 2.17 eV all of them do, a spread of 0.77 eV. The first polarisation lies at 25° from a and the last nearly perpendicular to the ab plane, 78° apart. In between, the strongest absorption falls back to 1.3 per μm, at 1.56 eV.", "Up to 8 eV, the mean ε₂, smoothed by 0.1 eV, has 6 peaks, of which the lowest in energy and the most prominent are 3.6 at 2.7 eV, 3.7 at 3.4 eV, 2.5 at 4.7 eV and 2.8 at 6.2 eV.", "Light of 589 nm lies above the direct gap, so the index there is the real part of a complex one, which we haven't tested and which can change fast with the wavelength. The mean index rises by 0.5531 from 656 to 486 nm, for an Abbe number of 2.4, which doesn't count, since the crystal absorbs at or near those wavelengths.", "Sunlight (AM1.5G) offers 33.6 mA/cm² above the band gap of 1.38 eV, of which a film 500 nm thick on a mirror, with no reflection at its front, absorbs 28.2. With only the radiative loss of a perfect absorber with that gap, a film's efficiency would be 28.1%. That is as uncertain as the absorption near the edge.", "The shift exceeds the gap that it corrects, so the strength of the absorption near the edge is uncertain. Where that absorption is strong, the index is uncertain too, even at long wavelengths. In a magnet one shift for all transitions is crude, and those within an ion's own shell, which colour many such crystals, are missing. Local fields would lower the index and the absorption most for light polarised perpendicular to its layers. In our tests on four layered semiconductors, that index less the one within the layers was 0.2 to 0.6 too high, so a large birefringence may be half the real one, and a small one many times too small or of the wrong sign."]}, "run_times": {"this_property": ["HSE06 single point with band energies (24 atoms, 12 k-points, bands at 7 k-points, spin-polarised): 62 s on 32 vCPUs (Intel Xeon).", "r²SCAN+rVV10 single point with independent-particle optics (24 atoms, 60 k-points, 30-point k-mesh for the optics, 217 bands, k·p interpolation between the k-points, spin-polarised): 2.3 min on 16 vCPUs (Intel Xeon).", "r²SCAN+rVV10 single point with independent-particle optics (24 atoms, 60 k-points, 1 k-point for the optics, 48 empty bands, spin-polarised): 1.9 min on 16 vCPUs (Intel Xeon).", "Together these used 1.7 vCPU-hours."]}}